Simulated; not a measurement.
{"material": "amorphous Si₂N₂O", "defect": "Te in place of Si", "method": "These results are calculated by density functional theory, in the hybrid HSE06 unless a key names another functional. The film is modelled by 6 periodic cells, with no surface, which were chosen from 32 for a low energy, a wide gap and few dangling bonds. First the learned potential PET-MAD-S 1.6 quenched 1 from the melt at about 60 K/ps, with springs to keep hot anions from pairing; learned NEP potentials quenched 5 from the melt at about 4 K/ps and a chosen density, with springs against gas molecules, and the learned PET-MAD-S 1.6 annealed those. r²SCAN then aged each by keeping whichever of over 100 local disturbances lowered it, and r²SCAN+rVV10 relaxed it to zero stress. Plain r²SCAN then relaxed its atoms once more. Each site is a random Si atom of a cell. The film only relaxes about the defect, and isn't melted or annealed with it, so an impurity that was there during growth may be bonded otherwise. Our plane-wave PAW DFT code relaxed each charge at fixed volume and spin, first in r²SCAN (500 eV) from distorted starts and from the neighbouring charges' structures, and then in HSE06 (450 eV) from the best of those, at the k-point (¼, ¼, ¼), with Γ too for the band edges. Spin–orbit coupling and zero-point motion are left out. Charged cells have Kumagai and Oba's correction, and vertical levels that of Gake et al., both in our own code, with the film's dielectric constants from perturbation theory in r²SCAN, at Γ in one to three of its cells.", "known_error": "In our tests, mostly on vacancies, H and main-group guests in oxides and nitrides, a site's thermodynamic level in HSE06 moved by 0.05 eV in VASP at the same structures (root mean square), by 0.2 in a cell four times as large, and by 0.2 with 60% more starts, which moved a mean of six sites by 0.1. Most hardly moved, and a few by 1 eV or more. Those starts moved HSE06's vertical levels by 0.4 eV, and formation energies in both HSE06 and r²SCAN by 0.2, apart from two sites in Si₃N₄. Where we compared them, HSE06's gaps of such cells lay from about 1.5 eV under measured ones (SiO₂ and AlN) to about 1 over (Nb₂O₅), so whether a level near an edge is in a real film's gap isn't settled.", "check_against_measurements": "We found no measured level of an identified defect in an amorphous nitride. In HSE06, eleven vertical levels in amorphous oxides were 0.9 eV from measured absorption, photoemission and detrapping energies (root mean square), which misses our bar of 0.6, though an absorption also has the attraction that these leave out. The error in a change was 1.2 eV, against 2.1 for predicting none. HSE06's thermodynamic levels in two silicate glasses failed against redox potentials in melts: under 80% of pairs were in order, and changes were worse than predicting none. A melt compensates each charge and these cells don't, and the errors follow the defect's charge, by about 1 eV for each unit.", "definitions": "A level is the Fermi level at which two relaxed charges are equal in energy, whatever barrier lies between them. A vertical level keeps the atoms of its first charge, and has no attraction between electron and hole. Each method's edges are its own highest filled and lowest empty levels of the same cell with nothing added. They can be tail states, and they and the film's own traps can lie on the miscoordinated atoms that a fast quench leaves. U is the level at which a charge gains an electron less that at which it loses one. It is given only at sites where every carrier is on or beside the defect, and the spin on the Te changes in both steps with no bond between anions made or broken, so its mean needn't be the difference of the mean levels. A carrier counts as spread if under about half of it lies in a sphere of 15 atoms' volume. So small a cell can't hold a shallow, hydrogen-like state. A state with no unpaired electron is spin-restricted. Each method has its own state of each charge, which is the lowest that it found, except that one with a spread carrier has to be 0.7 eV lower to count, and one with a carrier trapped elsewhere 0.5 eV. Charges that weren't tried can be lower, as the film itself can trap further carriers. A bond is any contact within 0.45 Å of the covalent radii's sum that no third atom bridges at over 80°. Formation energies have the Fermi level at the method's own valence edge, and exchange atoms with trigonal Te and Si. They leave out what the glass itself gained, where undoing the defect shows a gain. If the Te held all the change, its formal valence would be the charge plus 4. An atom's spin or share is that in its Voronoi cell.", "charges_tried": ["+2", "+1", "0", "−1"], "site": "5 of 6", "place_angstrom": [3.5, 2.73, 1.89], "bonds_of_the_Si_that_was_there_in_r2scan": "N at 1.72, N at 1.74, N at 1.74, N at 1.75 Å", "the_host_cells_atoms_by_number_of_bonds_in_r2scan": {"N": {"2": 1, "3": 41, "4": 2}, "O": {"2": 22}, "Si": {"4": 43, "5": 1}}, "structure_before_relaxing_made_from_the_r2scan_host": {"lattice_angstrom": [[11.337, 0.254, -0.166], [0.25, 10.984, -0.148], [-0.163, -0.148, 10.613]], "positions_angstrom": {"N1": [8.77, 9.13, 2.86], "N2": [8.17, 6.69, 4.06], "N3": [2.21, 6.44, 2.21], "N4": [10.74, 3.15, 1.56], "N5": [10.92, 9.67, 0.27], "N6": [0.51, 2.91, 10.1], "N7": [9.17, 7.46, 9.51], "N8": [11.46, 5.09, 3.51], "N9": [9.17, 4.62, 10.14], "N10": [5.64, 9.97, 2.73], "N11": [2.77, 4.83, 10.33], "N12": [8.68, 7.69, 6.68], "N13": [3.48, 1.18, 2.65], "N14": [6.34, 8.63, 5.38], "N15": [10.79, 10.63, 2.88], "N16": [7.32, 0.22, 6.13], "N17": [9.13, 4.55, 5.44], "N18": [8.39, 0.29, 0.86], "N19": [7.36, 4.24, 8.06], "N20": [2.13, 9.41, 2.17], "N21": [6.39, 2.25, 1.66], "N22": [6.63, 4.73, 0.22], "N23": [3.69, 10.61, 0.24], "N24": [2.83, 3.4, 8.26], "N25": [6.66, 5.74, 5.85], "N26": [4.66, 9.15, 8.93], "N27": [-0.02, 8.02, 7.86], "N28": [7.24, 9.33, 8.19], "N29": [7.6, 2.59, 5.81], "N30": [10.2, 1.32, 5.37], "N31": [10.31, 1.21, 9.96], "N32": [4.44, 4.2, 2.03], "N33": [9.78, 2.94, 7.61], "N34": [3.45, 2.3, 0.21], "N35": [5.73, 0.41, 10.11], "N36": [-0.3, 5.66, 1.09], "N37": [4.19, 8.08, 0.94], "N38": [4.15, 10.43, 4.59], "N39": [1.0, 0.55, 1.45], "N40": [5.65, 1.64, 4.31], "N41": [7.08, 4.03, 3.27], "N42": [8.21, 1.09, 3.54], "N43": [3.41, 0.74, 8.56], "N44": [2.04, 3.66, 2.07], "O45": [8.64, 6.83, 1.38], "O46": [0.62, 1.98, 3.82], "O47": [2.84, 9.79, 6.75], "O48": [6.75, 6.8, 8.35], "O49": [4.02, 7.91, 3.65], "O50": [6.67, 9.06, 0.22], "O51": [5.06, 2.29, 6.97], "O52": [0.52, 1.46, 7.72], "O53": [2.27, 8.54, 9.3], "O54": [2.73, 1.44, 6.12], "O55": [5.36, 10.58, 6.89], "O56": [0.43, 7.13, 10.02], "O57": [11.25, 7.84, 2.88], "O58": [0.29, 3.57, 5.98], "O59": [11.05, 6.5, 5.73], "O60": [10.46, 8.98, 5.14], "O61": [1.41, 10.69, 4.75], "O62": [4.72, 5.31, 7.98], "O63": [9.66, 9.9, 8.8], "O64": [2.25, 6.2, 8.05], "O65": [7.69, 2.3, 9.94], "O66": [6.42, 7.59, 2.35], "Si67": [10.39, 7.86, 6.36], "Si68": [8.01, 7.57, 2.63], "Si69": [0.58, 3.35, 2.93], "Si70": [7.11, 1.43, 0.35], "Si71": [10.76, 5.04, 5.11], "Si72": [2.3, 3.22, 9.9], "Si73": [8.93, 10.81, 2.35], "Si74": [6.29, 5.47, 7.53], "Si75": [9.74, 10.73, 10.17], "Si76": [7.59, 3.95, 9.79], "Si77": [2.58, -0.01, 1.77], "Si78": [4.69, 0.44, 3.59], "Si79": [3.08, 7.94, 2.29], "Si80": [6.16, 4.05, 1.64], "Si81": [10.33, 8.99, 3.55], "Si82": [6.17, 1.63, 5.98], "Si83": [8.44, 3.68, 6.85], "Si84": [0.15, 1.75, 0.7], "Si85": [1.32, 7.36, 8.69], "Si86": [10.75, 4.36, 0.34], "Si87": [8.49, 1.17, 5.27], "Si88": [0.49, 6.15, 2.53], "Si89": [9.52, 6.41, 0.11], "Si90": [6.78, 9.85, 6.6], "Si91": [10.94, 2.48, 6.42], "Si92": [6.19, 9.74, 9.46], "Si93": [2.82, 10.85, 5.51], "Si94": [10.83, 2.22, 8.73], "Si95": [7.42, 7.27, 5.51], "Si96": [6.92, 2.29, 3.3], "Si97": [4.01, 0.77, 10.15], "Si98": [7.69, 5.04, 4.53], "Si99": [-0.05, 0.58, 4.32], "Si100": [3.54, 8.89, 10.19], "Si101": [3.5, 2.04, 7.45], "Si102": [8.02, 7.8, 8.29], "Si103": [5.09, 9.05, 4.19], "Si104": [0.59, 9.96, 1.65], "Si105": [10.56, 8.5, 9.36], "Si106": [3.0, 5.06, 1.48], "Si107": [4.04, 10.19, 7.76], "Si108": [3.27, 5.05, 8.63], "Si109": [5.71, 8.76, 1.49], "Te110": [3.5, 2.73, 1.89]}}, "gap_in_hse06_ev": 4.71, "gap_in_r2scan_ev": 3.81, "levels": [{"charges": "+2/+1", "above_valence_edge_in_hse06_ev": -0.34, "below_conduction_edge_in_hse06_ev": 5.05, "above_valence_edge_in_r2scan_ev": -1.09, "notes_on_hse06": ["Here it lies below the valence edge, so charge +2 is at best metastable."]}, {"charges": "+1/0", "above_valence_edge_in_hse06_ev": 0.12, "below_conduction_edge_in_hse06_ev": 4.59, "above_valence_edge_in_r2scan_ev": -0.36}, {"charges": "0/−1", "above_valence_edge_in_hse06_ev": 2.6, "below_conduction_edge_in_hse06_ev": 2.12, "above_valence_edge_in_r2scan_ev": 1.92}], "vertical_levels": [{"from_charge": "+2", "to_charge": "+1", "above_valence_edge_in_hse06_ev": 0.82, "below_conduction_edge_in_hse06_ev": 3.89}, {"from_charge": "+1", "to_charge": "0", "above_valence_edge_in_hse06_ev": 1.27, "below_conduction_edge_in_hse06_ev": 3.44}, {"from_charge": "0", "to_charge": "−1", "above_valence_edge_in_hse06_ev": 3.7, "below_conduction_edge_in_hse06_ev": 1.01}, {"from_charge": "−1", "to_charge": "0", "above_valence_edge_in_hse06_ev": 1.55, "below_conduction_edge_in_hse06_ev": 3.16}], "u_by_charge_in_hse06_ev": {"+1": 0.46, "0": 2.47}, "states_in_hse06": [{"charge": "+2", "unpaired_electrons": 0, "formation_energy_in_r2scan_ev": 6.98, "correction_included_in_hse06_ev": 1.42, "bonds_of_the_added_Te": "N at 1.92, N at 1.92, N at 1.94, N at 1.98, N at 2.33 Å", "other_minima": [{"uncorrected_energy_over_this_in_hse06_ev": -0.06, "unpaired_electrons": 2, "carriers": "some trapped elsewhere in the film"}], "unpaired_electrons_tried_in_either_method": [0, 2], "starts": {"HSE06": 4, "r²SCAN": 13}, "largest_force_ev_per_angstrom": 0.01, "relaxed_positions_of_atoms_that_moved_over_0.15_angstrom": {"N13": [3.46, 1.01, 2.74], "N21": [6.19, 2.34, 1.69], "N22": [6.75, 4.85, 0.22], "N32": [4.59, 4.52, 2.01], "N44": [2.18, 3.69, 2.12], "Si78": [4.73, 0.31, 3.66], "Si80": [6.34, 4.26, 1.66], "Te110": [3.9, 2.71, 1.97]}}, {"charge": "+1", "unpaired_electrons": 1, "carriers": "on or beside the defect", "lowest_of_the_charges_tried_at_fermi_levels": "below 0.12 eV", "formation_energy_in_r2scan_ev": 5.9, "correction_included_in_hse06_ev": 0.46, "bonds_of_the_added_Te": "N at 1.98, N at 1.99, N at 2.00, N at 2.05 Å", "atoms_with_most_spin": [{"atom": "N32", "spin": 0.35, "from_the_added_atom_angstrom": 2.1, "bonds": "Si at 1.76, Si at 1.79, Te at 2.05 Å"}, {"atom": "Te110", "spin": 0.24}, {"atom": "N13", "spin": 0.17, "from_the_added_atom_angstrom": 2.0, "bonds": "Si at 1.70, Si at 1.70, Te at 1.99 Å"}], "other_minima": [{"uncorrected_energy_over_this_in_hse06_ev": -0.07, "unpaired_electrons": 1, "carriers": "some trapped elsewhere in the film"}], "unpaired_electrons_tried_in_either_method": [1], "starts": {"HSE06": 3, "r²SCAN": 17}, "largest_force_ev_per_angstrom": 0.034, "relaxed_positions_of_atoms_that_moved_over_0.15_angstrom": {"N13": [3.38, 0.92, 2.78], "N22": [6.8, 4.85, 0.2], "N32": [4.59, 4.65, 1.89], "Si78": [4.69, 0.29, 3.66], "Si80": [6.31, 4.24, 1.62], "Si106": [2.99, 5.2, 1.39], "Te110": [3.84, 2.77, 2.19]}}, {"charge": "0", "unpaired_electrons": 0, "carriers": "on or beside the defect", "lowest_of_the_charges_tried_at_fermi_levels": "above 0.12 eV and below 2.60 eV", "formation_energy_in_r2scan_ev": 5.54, "bonds_of_the_added_Te": "N at 1.98, N at 2.00, N at 2.01 Å", "other_minima": [{"uncorrected_energy_over_this_in_hse06_ev": 0.31, "unpaired_electrons": 0}], "unpaired_electrons_tried_in_either_method": [0, 2], "starts": {"HSE06": 2, "r²SCAN": 27}, "largest_force_ev_per_angstrom": 0.012, "relaxed_positions_of_atoms_that_moved_over_0.15_angstrom": {"N32": [4.47, 4.36, 2.11], "N44": [2.01, 3.74, 2.24], "Te110": [3.53, 3.06, 3.32]}}, {"charge": "−1", "unpaired_electrons": 1, "carriers": "on or beside the defect", "lowest_of_the_charges_tried_at_fermi_levels": "above 2.60 eV", "formation_energy_in_r2scan_ev": 7.46, "correction_included_in_hse06_ev": 0.05, "bonds_of_the_added_Te": "N at 2.04, N at 2.11, N at 2.17 Å", "atoms_with_most_spin": [{"atom": "Te110", "spin": 0.5}, {"atom": "N32", "spin": 0.16, "from_the_added_atom_angstrom": 2.1, "bonds": "Si at 1.72, Si at 1.77, Te at 2.11 Å"}, {"atom": "N13", "spin": 0.1, "from_the_added_atom_angstrom": 2.2, "bonds": "Si at 1.67, Si at 1.68, Te at 2.17 Å"}], "unpaired_electrons_tried_in_either_method": [1], "starts": {"HSE06": 1, "r²SCAN": 15}, "largest_force_ev_per_angstrom": 0.014, "relaxed_positions_of_atoms_that_moved_over_0.15_angstrom": {"N13": [3.37, 1.06, 2.87], "N32": [4.52, 4.67, 2.08], "Te110": [3.67, 3.17, 3.29]}}]}